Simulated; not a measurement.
{"formula": "La21Mn8C12Sb7", "space_group": "Fm-3m", "property": "orbital make-up of the electronic states", "method": {"name": "r²SCAN, with Löwdin's projections of the states", "program": "our DFT code", "known_error": "In our tests on 61 crystals, our DFT code and VASP agreed within 0.05 eV on a centre and 1 point on a share nine times in ten, but another choice of orbitals often changes a share by 10 to 60% of itself, and typically moves a centre by 0.1 eV, or by 0.3 for an early metal's d and 0.7 for a metal's p."}, "notes": ["Our DFT code projects the states on free atoms' orbitals, made orthogonal by Löwdin's method, and our own script averages over energy, so counts and shares are approximate.", "A shell's centre is the mean energy of the middle 80% of its filled states, over all its element's atoms, and its marks are the means around their 10% and 90% points. Its count includes its share of the bonds, so a formally empty shell has one too.", "Energies are from the Fermi level, and states are counted down to −12 eV, or −17 for La 5d, C 2p, Sb 5s and Sb 5p. A shell may have gaps between its marks, so its centre is a mean and needn't be a level. Weight in a distant band can pull a mark far out, and the centre too.", "Densities of states are of both spins, and are converged to about 5%, except beside narrow peaks and in dips. Those at the Fermi level are averaged over about 0.1 eV, so beside a steep edge they take in its tail.", "The rest of the states lies in shells that aren't named, such as most elements' outer s, or in no orbital, as between the atoms. Most metals' empty p shells aren't projected on, so their neighbours' counts and shares take in part of that weight.", "The d shell of La is wide enough to take in part of the neighbours' states, so its weight in the filled states and at the Fermi level can be too high.", "The f shell of La is empty in the free atom, so its count is mixed in from other states, and its weight in the filled states and at the Fermi level depends much on the projection.", "These states are calculated without spin–orbit coupling, which would split Sb 5p.", "The remaining notes are on the crystal's structure and ground state.", "r²SCAN can give a metal moments that are too large, or that the real one lacks, and can choose the wrong order."], "caution": "The crystal's structure or ground state is in some doubt; see the notes after the results.", "structure": {"cell": {"a": 16.609}, "sites": [["La", "4a", 0, 0, 0], ["La", "32f", 0.1369, 0.1369, 0.1369], ["La", "48i", 0.5, 0.1702, 0.1702], ["Mn", "32f", 0.3065, 0.3065, 0.3065], ["C", "48g", 0.1043, 0.25, 0.25], ["Sb", "4b", 0.5, 0.5, 0.5], ["Sb", "24e", 0.2065, 0, 0]], "relaxed_in": "r²SCAN", "starting_structure": "a measured one from the Crystallography Open Database"}, "values": {"filled_shells": {"La 5d": {"electrons_per_atom": 2.1, "centre_eV": null, "lower_mark_eV": null, "upper_mark_eV": -0.4}, "La 4f": {"electrons_per_atom": 0.2, "centre_eV": -1.86, "lower_mark_eV": -5.5, "upper_mark_eV": -0.3}, "Mn 3d": {"electrons_per_atom": 5.6, "centre_eV": -2.67, "lower_mark_eV": -4.7, "upper_mark_eV": -0.7}, "C 2p": {"electrons_per_atom": 3.2, "centre_eV": -2.74, "lower_mark_eV": -4.4, "upper_mark_eV": -1.1}, "Sb 5s": {"electrons_per_atom": 1.5, "centre_eV": -9.16, "lower_mark_eV": -9.4, "upper_mark_eV": -8.5}, "Sb 5p": {"electrons_per_atom": 3.9, "centre_eV": -2.35, "lower_mark_eV": -3.3, "upper_mark_eV": -1.5}}, "states_at_the_fermi_level_per_eV_per_atom": 0.5, "mean_states_per_eV_per_atom_in_ranges_from_the_fermi_level": {"−1.5 to 0 eV": 0.54, "−0.3 to 0 eV": 0.42, "0 to 0.3 eV": 0.55, "0 to 1.5 eV": 0.88}, "shares_at_the_fermi_level_percent": {"La 5d": 54, "Mn 3d": 23, "La 4f": 5, "C 2p": 4, "Sb 5p": 1, "the rest": 12}, "states_at_the_fermi_level_per_eV_per_atom_of_its_element": {"La 5d": 0.62, "La 4f": 0.055, "Mn 3d": 0.69, "C 2p": 0.09, "Sb 5s": 0.004, "Sb 5p": 0.042}}, "ground_state": {"method": "r²SCAN", "program": "our DFT code", "energy_above_hull_meV_per_atom": 0, "magnetic_order": "antiferromagnetic"}, "notes_on_the_results": {"notes": ["Part of La 5d lies far down, among the s bands, which pull its lower mark down to −7.6 eV, and can pull its centre too, which comes out at −2.32 eV, so neither is given as a value.", "Within 1.5 eV of the Fermi level the density of states, per eV and atom and averaged over about 0.1 eV, is highest (1.82) at +1.35 eV. Within 1.5 eV of the Fermi level it is lowest (0.39) at −0.20 eV.", "The remaining notes are on the crystal's structure and ground state.", "In its magnetic order, a distortion strains the crystal by up to 0.3% and shifts atoms by up to 0.04 Å, which is averaged out in the structure that is given."]}, "run_times": {"this_property": ["Our DFT code, r²SCAN single point with density of states (48 atoms, 5×5×5 k-mesh, 8×8×8 k-mesh for the density of states, spin-polarised): 36 min on 16 vCPUs (AMD EPYC)."]}}